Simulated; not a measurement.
{"material": "amorphous SiO₂/largely crystalline HfO₂ with an oxide layer of B, at 10.9×10¹⁴ cations/cm²", "family": "thinner and thicker dipole layers between amorphous silica and largely crystalline hafnia", "design": {"dopant": "B", "codopant": null, "share": 50, "cations": 12}, "added_cations_1e14_per_cm2": {"B": 10.88}, "method": "Learned potentials made this structure. NEP89 quenched the two films, and PET-MAD relaxed them, and then, with every mass set to 25 u, melted the middle of the stack at 5000 K, held it at 3200 K for 4.5 ps, cooled it to 1400 K in 9 ps and then to 100 K, and relaxed it. r²SCAN at 500 eV (PAW, Γ point, dipole correction) then relaxed it for up to 12 steps, towards 0.12 eV/Å. Atoms tagged 0 stayed where the potentials put them, and those tagged 2 moved as one body. The undoped stacks' and crystalline oxides' values were calculated beforehand in the DFT code, with the same PAW files. A threshold shift is the vacuum step of a blank, which is the same stack with a layer of HfO₂, less this stack's. The blank's layer has as many cations as this one. What HSE06 adds to the blank is taken from a blank with eight. No cell was tested for whether bonds still join the silica to the hafnia.", "check_against_measurements": "At this dose the method failed its check. With La, Al and Y, mean shifts from the blank were 0.37 V off, where predicting no shift gives 0.29, though the three came out in the measured order. From the stack with no layer, which wasn't the check's zero, they were 0.20 V off. The measured values were interpolated or scaled from other doses, and the other elements and quantities are unchecked at this one. No measured shift was compared for B.", "limits": "There is no silicon channel, gate metal or fixed charge, and the layer was put at the interface by hand. The potentials have no explicit long-range electrostatics. PET-MAD's energies favour large dipoles more than r²SCAN's do, so it probably exaggerates differences between layers. The slab's free faces can set its gap. The melt's height is fixed by an assumed volume for each oxide, which the added thickness mostly repeats.", "note": "This is one small glass. Its step scatters from glass to glass by 0.6 to 1.2 V, depending on the layer, so only the mean of many is a prediction. A state's shares are as the DFT code divides it among the atoms, and another division would give other shares.", "zero_of_the_shifts": "The blank only adds HfO₂ to HfO₂, which should shift nothing, yet its vacuum step lies 0.41 ± 0.05 V from that of the stack with no layer, for an unknown cause. So the zero of these shifts is unsure by about that much, and those from the blank were mostly more negative than the measured ones. This layer's mean shift is negative from the blank and positive from the stack with no layer, so the calculation doesn't show which way it moves a threshold.", "threshold_shift_of_all_cells_V": {"mean": -0.184, "standard_error": 0.105, "cells": 127, "mean_from_the_stack_with_no_layer": 0.22}, "r2SCAN": {"vacuum_step_hafnia_less_silica_eV": -0.964, "slab_gap_eV": 3.891, "highest_filled_state_shares": {"O": 0.95, "Si": 0.0, "Hf": 0.05, "B": 0.0}, "lowest_empty_state_shares": {"O": 0.37, "Si": 0.0, "Hf": 0.62, "B": 0.01}, "threshold_shift_V": 0.403, "largest_force_left_eV_per_angstrom": 0.106, "dopants": {"B": {"effective_coordination_number": 2.97, "oxygen_bond_angstrom": 1.368, "share_of_its_oxygens_on_Si": 0.44, "share_of_its_oxygens_on_Hf": 0.47}}, "Si_O_Si_bridges": 40, "oxygens_on_one_Si": 16, "O_O_bonds": 0}, "structure_from_the_learned_potentials": {"cell_angstrom": [10.5, 10.5, 30.0], "elements": "O O Si Si Si O O O Si O O Si O O Si O Si O Si Si O O O O O Si O Si O O O O Si O Si Si O O Si O O O O Si O O O O O O Si O O Si O O O O O O Si O Si O Si Si O O O Si Si O O O O O O O Hf O O Hf O Hf O Hf Hf O Hf O Hf Hf O O Hf O O O Hf O O O O O O Hf O O Hf O O Hf O O Hf O Hf O Hf O Hf Hf Hf O Hf O Hf O O O Hf O O O O O O O O O Hf O O Hf B O O O O B B B O O O B O B O O B B O B B O O O O O O B B O", "tags": "111000111001100110111010000111100000001000100111101011110011111010111000221111211121221112211211222122211221112111112111122122111212121122111112111111111111111111111111111111", "positions_angstrom": [[5.813, 7.901, 10.552], [9.623, 0.616, 10.757], [1.084, 6.083, 11.378], [5.177, 0.056, 6.967], [10.236, 8.836, 7.352], [8.065, 0.122, 8.666], [4.316, 1.047, 15.031], [1.746, 9.715, 10.243], [9.354, 4.052, 11.44], [1.141, 4.42, 7.746], [4.697, 5.555, 5.786], [10.363, 2.037, 10.86], [6.127, 10.248, 15.972], [2.021, 5.082, 5.381], [1.091, 3.98, 6.18], [1.19, 7.627, 11.864], [6.494, 6.672, 13.257], [6.965, 6.523, 6.929], [9.044, 9.977, 9.778], [4.755, 4.077, 9.384], [1.317, 6.192, 9.762], [5.476, 10.496, 8.529], [7.986, 6.776, 9.348], [4.266, 1.364, 6.567], [8.49, 2.088, 6.937], [3.159, 6.142, 5.912], [2.283, 10.496, 5.596], [5.192, 0.99, 9.768], [1.688, 1.318, 14.223], [10.113, 2.83, 12.29], [5.37, 4.638, 10.77], [9.384, 10.019, 6.556], [2.674, 8.983, 6.11], [4.204, 9.258, 6.687], [2.622, 1.268, 6.58], [8.585, 3.684, 6.593], [8.774, 4.814, 7.773], [2.877, 6.382, 7.499], [2.243, 0.674, 9.743], [6.706, 0.15, 6.36], [2.934, 7.616, 5.228], [1.292, 8.655, 6.941], [0.192, 10.015, 14.254], [8.154, 0.487, 7.088], [1.854, 2.555, 6.001], [8.246, 8.963, 10.721], [3.204, 4.483, 9.266], [5.29, 7.704, 12.897], [3.725, 0.73, 10.355], [9.471, 7.399, 7.16], [5.939, 1.032, 14.835], [7.084, 4.106, 6.002], [7.606, 6.838, 12.071], [9.859, 9.484, 15.491], [6.224, 0.754, 10.999], [5.944, 5.141, 13.236], [10.009, 3.853, 5.747], [5.543, 4.683, 8.15], [3.658, 8.387, 11.347], [10.085, 5.482, 11.596], [7.42, 7.586, 10.637], [5.743, 2.604, 12.448], [2.154, 8.908, 11.594], [2.164, 1.002, 8.139], [6.207, 4.099, 12.039], [2.068, 5.464, 8.562], [9.647, 3.259, 10.012], [1.398, 1.84, 10.466], [6.324, 0.515, 13.347], [8.352, 6.4, 7.792], [6.032, 5.204, 6.676], [10.206, 9.215, 8.933], [9.37, 3.312, 23.128], [1.864, 10.172, 22.509], [10.139, 1.932, 21.203], [10.146, 8.558, 20.481], [2.914, 6.718, 15.65], [1.624, 7.098, 19.012], [3.307, 8.573, 22.957], [10.464, 2.977, 18.828], [7.786, 4.049, 21.214], [8.52, 9.036, 19.267], [9.948, 8.656, 24.772], [5.975, 3.428, 21.973], [1.895, 1.577, 24.434], [3.076, 1.536, 22.771], [4.186, 10.399, 16.92], [5.102, 5.605, 21.82], [4.057, 5.188, 19.484], [4.124, 3.354, 22.923], [8.681, 1.393, 22.923], [0.468, 0.086, 20.715], [4.174, 10.322, 18.933], [6.805, 4.728, 23.668], [6.008, 0.077, 21.933], [8.205, 4.563, 18.587], [9.761, 7.006, 22.886], [7.207, 7.719, 24.699], [5.932, 6.592, 23.747], [0.628, 6.392, 16.296], [9.875, 10.147, 22.632], [1.499, 3.528, 22.634], [1.976, 8.624, 24.587], [6.698, 2.065, 23.198], [3.843, 5.834, 17.621], [0.621, 6.899, 24.347], [1.718, 6.788, 22.649], [9.352, 0.302, 19.466], [6.206, 7.186, 20.68], [2.503, 5.254, 20.922], [1.887, 5.003, 24.657], [2.694, 2.392, 15.461], [8.068, 6.906, 19.443], [3.872, 8.227, 17.215], [3.851, 1.966, 19.408], [3.964, 1.864, 17.361], [8.714, 5.216, 22.888], [6.187, 5.672, 19.273], [8.47, 2.598, 19.791], [5.155, 2.517, 9.281], [0.821, 6.892, 20.787], [3.018, 5.149, 22.948], [0.507, 3.361, 24.328], [7.481, 1.327, 21.023], [8.377, 8.515, 23.294], [9.89, 1.396, 24.616], [3.008, 8.513, 19.166], [10.34, 5.129, 20.982], [2.202, 10.384, 16.619], [7.374, 10.309, 23.292], [1.109, 3.543, 20.524], [9.911, 5.186, 24.669], [4.419, 7.306, 19.848], [5.391, 8.364, 22.51], [7.472, 6.885, 22.27], [2.652, 3.588, 19.161], [3.936, 6.739, 24.009], [4.302, 10.496, 23.195], [7.251, 2.14, 18.315], [2.51, 8.464, 21.082], [7.616, 3.377, 16.827], [2.182, 1.594, 20.763], [5.082, 3.488, 19.932], [0.682, 10.246, 24.222], [4.926, 8.006, 11.602], [8.384, 10.164, 15.503], [7.79, 4.09, 11.741], [9.643, 7.913, 15.292], [2.071, 9.951, 12.826], [3.571, 6.894, 16.84], [2.17, 4.848, 13.483], [7.406, 9.808, 16.372], [6.737, 2.28, 15.381], [2.147, 5.062, 12.113], [7.569, 9.128, 17.511], [1.188, 10.105, 17.483], [6.676, 5.07, 16.196], [7.55, 5.645, 19.04], [9.512, 2.953, 16.644], [1.435, 10.064, 18.853], [9.872, 6.696, 15.839], [1.331, 0.108, 13.772], [4.745, 1.483, 21.248], [1.661, 6.262, 15.407], [7.487, 5.965, 15.64], [10.456, 9.741, 17.009], [8.84, 5.824, 15.976], [6.964, 9.152, 20.546], [1.368, 5.722, 14.191], [7.092, 6.933, 14.731], [2.847, 3.882, 14.165], [6.114, 1.295, 12.249], [0.128, 2.954, 17.407], [1.344, 2.849, 16.814]]}, "structure_after_r2SCAN": {"cell_angstrom": [10.5, 10.5, 30.0], "elements": "O O Si Si Si O O O Si O O Si O O Si O Si O Si Si O O O O O Si O Si O O O O Si O Si Si O O Si O O O O Si O O O O O O Si O O Si O O O O O O Si O Si O Si Si O O O Si Si O O O O O O O Hf O O Hf O Hf O Hf Hf O Hf O Hf Hf O O Hf O O O Hf O O O O O O Hf O O Hf O O Hf O O Hf O Hf O Hf O Hf Hf Hf O Hf O Hf O O O Hf O O O O O O O O O Hf O O Hf B O O O O B B B O O O B O B O O B B O B B O O O O O O B B O", "tags": "111000111001100110111010000111100000001000100111101011110011111010111000221111211121221112211211222122211221112111112111122122111212121122111112111111111111111111111111111111", "positions_angstrom": [[5.839, 7.911, 10.444], [9.643, 0.663, 10.719], [1.065, 6.142, 11.343], [5.177, 0.056, 6.967], [10.236, 8.836, 7.352], [8.065, 0.122, 8.666], [4.464, 1.174, 14.882], [1.704, 9.773, 10.251], [9.361, 4.097, 11.354], [1.141, 4.42, 7.746], [4.697, 5.555, 5.786], [10.388, 2.08, 10.836], [6.306, 10.491, 15.902], [2.021, 5.082, 5.381], [1.091, 3.98, 6.18], [1.166, 7.678, 11.841], [6.412, 6.708, 13.196], [6.965, 6.523, 6.929], [9.058, 9.998, 9.774], [4.742, 4.091, 9.382], [1.315, 6.234, 9.733], [5.476, 10.496, 8.529], [8.022, 6.78, 9.35], [4.266, 1.364, 6.567], [8.49, 2.088, 6.937], [3.159, 6.142, 5.912], [2.283, 10.496, 5.596], [5.196, 0.999, 9.756], [1.784, 1.334, 14.077], [10.08, 2.886, 12.245], [5.327, 4.685, 10.768], [9.384, 10.019, 6.556], [2.674, 8.983, 6.11], [4.204, 9.258, 6.687], [2.622, 1.268, 6.58], [8.585, 3.684, 6.593], [8.774, 4.814, 7.773], [2.877, 6.382, 7.499], [2.253, 0.706, 9.748], [6.706, 0.15, 6.36], [2.934, 7.616, 5.228], [1.292, 8.655, 6.941], [0.395, 9.92, 14.193], [8.154, 0.487, 7.088], [1.854, 2.555, 6.001], [8.273, 8.985, 10.729], [3.188, 4.478, 9.266], [5.154, 7.622, 12.737], [3.738, 0.722, 10.355], [9.471, 7.399, 7.16], [6.091, 1.22, 14.727], [7.084, 4.106, 6.002], [7.572, 6.903, 12.069], [9.973, 9.515, 15.415], [6.266, 0.746, 10.948], [6.022, 5.13, 13.22], [10.009, 3.853, 5.747], [5.543, 4.683, 8.15], [3.62, 8.302, 11.095], [10.07, 5.531, 11.543], [7.439, 7.616, 10.612], [5.807, 2.622, 12.368], [2.189, 8.903, 11.532], [2.164, 1.002, 8.139], [6.234, 4.128, 11.978], [2.068, 5.464, 8.562], [9.714, 3.297, 9.948], [1.434, 1.885, 10.483], [6.518, 0.593, 13.29], [8.352, 6.4, 7.792], [6.032, 5.204, 6.676], [10.206, 9.215, 8.933], [9.474, 3.542, 22.96], [1.968, 10.403, 22.341], [10.232, 2.165, 21.043], [10.283, 8.786, 20.342], [2.692, 6.928, 15.631], [1.72, 7.346, 18.831], [3.41, 8.803, 22.789], [10.568, 3.182, 18.671], [7.887, 4.297, 21.053], [8.657, 9.24, 19.132], [10.052, 8.886, 24.604], [6.085, 3.663, 21.808], [1.998, 1.808, 24.266], [3.179, 1.766, 22.603], [4.311, 10.542, 16.756], [5.199, 5.843, 21.656], [4.178, 5.404, 19.308], [4.228, 3.585, 22.756], [8.785, 1.624, 22.755], [0.576, 0.328, 20.558], [4.306, 10.511, 18.755], [6.909, 4.959, 23.5], [6.108, 0.316, 21.775], [8.315, 4.78, 18.443], [9.864, 7.236, 22.718], [7.311, 7.949, 24.531], [6.036, 6.823, 23.579], [0.443, 6.332, 16.236], [9.979, 10.378, 22.464], [1.603, 3.758, 22.466], [2.079, 8.854, 24.42], [6.778, 2.283, 23.02], [3.89, 6.046, 17.46], [0.725, 7.129, 24.179], [1.822, 7.018, 22.481], [9.455, 0.518, 19.31], [6.309, 7.425, 20.524], [2.614, 5.488, 20.739], [1.991, 5.234, 24.489], [2.764, 2.445, 15.332], [8.192, 7.116, 19.3], [3.917, 8.425, 17.01], [3.945, 2.179, 19.228], [4.051, 2.03, 17.182], [8.818, 5.446, 22.72], [6.302, 5.89, 19.139], [8.58, 2.822, 19.619], [5.146, 2.532, 9.295], [0.931, 7.102, 20.614], [3.122, 5.379, 22.78], [0.61, 3.591, 24.16], [7.571, 1.579, 20.849], [8.481, 8.746, 23.126], [9.994, 1.626, 24.448], [3.119, 8.731, 19.017], [10.454, 5.348, 20.806], [2.303, 10.604, 16.477], [7.478, 10.539, 23.124], [1.22, 3.767, 20.351], [10.015, 5.417, 24.501], [4.543, 7.531, 19.65], [5.495, 8.594, 22.342], [7.573, 7.117, 22.11], [2.765, 3.802, 18.99], [4.04, 6.97, 23.841], [4.406, 10.727, 23.027], [7.422, 2.345, 18.103], [2.643, 8.683, 20.915], [7.718, 3.632, 16.659], [2.275, 1.822, 20.594], [5.194, 3.693, 19.743], [0.786, 10.476, 24.054], [4.88, 7.949, 11.427], [8.573, 10.348, 15.414], [7.786, 4.149, 11.566], [9.553, 7.968, 15.27], [2.29, 9.899, 12.801], [3.521, 7.096, 16.706], [2.164, 4.913, 13.444], [7.574, 10.011, 16.269], [6.867, 2.506, 15.206], [2.139, 5.143, 12.079], [7.701, 9.291, 17.386], [1.31, 10.271, 17.353], [6.484, 5.223, 16.203], [7.663, 5.859, 18.913], [9.623, 3.225, 16.475], [1.56, 10.305, 18.719], [9.722, 6.718, 15.768], [1.503, 0.074, 13.702], [4.823, 1.694, 21.071], [1.516, 6.304, 15.378], [7.262, 6.102, 15.588], [10.614, 9.751, 16.919], [8.641, 5.879, 15.832], [7.099, 9.381, 20.406], [1.31, 5.715, 14.171], [6.871, 7.08, 14.696], [2.901, 3.972, 14.088], [6.218, 1.321, 12.179], [0.222, 3.153, 17.248], [1.437, 2.972, 16.672]]}, "run_times": ["melt and quench of 2 cells with the learned potential PET-MAD, 64 runs (174 atoms): 2,327 to 4,877 s each on 4 vCPUs (AMD EPYC, Intel Xeon).", "r²SCAN relaxation, 128 runs (174 atoms): 106 to 581 s each on 16 vCPUs (AMD EPYC, Intel Xeon).", "HSE06 single point, 4 runs (174 atoms): 406 to 969 s each on 16 vCPUs (AMD EPYC, Intel Xeon)."]}